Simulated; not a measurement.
{"formula": "SrTiGeO5", "space_group": "C2/c", "property": "electric field gradients and quadrupole couplings", "method": {"name": "r²SCAN", "program": "dft", "known_error": "In our tests on 74 crystals, 83 quadrupole couplings of various elements lay typically 10% from the measured ones, and within 25% four times in five, though small ones can be far off."}, "notes": ["The gradients are for atoms at rest. Vzz is the tensor's principal value of largest size. A coupling is the size of eQVzz/h, for the isotope's tabulated quadrupole moment Q (Stone, IAEA, INDC(NDS)-0833, 2021). A site's number counts its element's sites in the structure's order.", "The remaining notes are on the crystal's structure and ground state.", "In a wide-gap oxide of Ti, V, Nb, Ta, Mo or W, the gap in r²SCAN is typically 0 to 15% below the measured edge of absorption, by our tests."], "structure": {"cell": {"a": 6.797, "b": 9.082, "c": 7.203, "beta": 113.32}, "sites": [["Sr", "4e", 0, 0.329, 0.25], ["Ti", "4a", 0, 0, 0], ["Ge", "4e", 0, 0.6863, 0.25], ["O", "4e", 0, 0.0583, 0.25], ["O", "8f", 0.0982, 0.2051, 0.6036], ["O", "8f", 0.1943, 0.433, 0.9165]], "relaxed_in": "r²SCAN", "starting_structure": "a guess, made by putting other elements into a known structure and scaling its cell"}, "values": {"sites": {"Sr": {"Vzz_1e21_V_per_m2": 10.1, "asymmetry": 0.07, "isotope": "87Sr", "quadrupole_coupling_size_MHz": 74.3, "highest_NQR_line_MHz": 12.4}, "Ti": {"Vzz_1e21_V_per_m2": -8.97, "asymmetry": 0.2, "Vzz_axis": "towards a neighbouring O", "isotope": "49Ti", "quadrupole_coupling_size_MHz": 53.6, "highest_NQR_line_MHz": 11.4}, "Ge": {"Vzz_1e21_V_per_m2": 1.71, "asymmetry": 0.63, "isotope": "73Ge", "quadrupole_coupling_size_MHz": 8.1, "highest_NQR_line_MHz": 1.31}, "O1": {"Vzz_1e21_V_per_m2": 0.46, "asymmetry": 0.79, "isotope": "17O", "quadrupole_coupling_size_MHz": 0.286, "highest_NQR_line_MHz": 0.078}, "O2": {"Vzz_1e21_V_per_m2": 8.95, "asymmetry": 0.15, "isotope": "17O", "quadrupole_coupling_size_MHz": 5.54, "highest_NQR_line_MHz": 1.65}, "O3": {"Vzz_1e21_V_per_m2": 9.16, "asymmetry": 0.11, "isotope": "17O", "quadrupole_coupling_size_MHz": 5.67, "highest_NQR_line_MHz": 1.7}}}, "ground_state": {"method": "r²SCAN", "program": "dft", "energy_above_hull_meV_per_atom": 0, "magnetic_order": "none"}, "run_times": {"this_property": ["r²SCAN single point with electric field gradients (16 atoms, 192 k-points): 8 s on 16 vCPUs (AMD EPYC)."]}}